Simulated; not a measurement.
{"formula": "K3MnH6", "space_group": "Fm-3m", "property": "magnetic ground state among collinear orders", "method": {"name": "r²SCAN", "program": "dft", "known_error": "On insulators without a U in our tests, it told rightly whether a magnet has a net moment or is an antiferromagnet in 124 of 135, missed measured ordered moments by 0.4 μB on average, and gave an order to 9 of 22 that really have none. Its competing phases and elements may have used any of our builds. Put on one zero, their energies agreed within 0.13 meV per atom in nine of ten, but about one magnetic run in fifty ended in another state."}, "notes": ["The moments are spins alone, and a site's is that within a sphere whose radius is about 0.4 of its atom's shortest bond."], "caution": "Some of these results are doubtful; see the notes after them.", "values": {"magnetic_order": "antiferromagnetic", "kind_of_order_is_decided_in_this_method": false, "net_moment_μB_per_formula_unit": 0.0, "site_moments_μB": {"Mn": [1.6, -1.6]}, "list_of_orders_from_another_structure_or_filling": [{"order": "the ground state's order (spins opposed in 2/3 of the Mn–Mn pairs at 5.89 Å)", "energy_meV_per_magnetic_atom": -235}, {"order": "spins opposed in half of the Mn–Mn pairs at 5.89 Å", "energy_meV_per_magnetic_atom": -50}, {"order": "parallel spins", "energy_meV_per_magnetic_atom": 0}, {"order": "no moments", "energy_meV_per_magnetic_atom": 1579}]}, "structure": {"cell": {"a": 8.344}, "sites": [["K", "4a", 0, 0, 0], ["K", "8c", 0.25, 0.25, 0.25], ["Mn", "4b", 0.5, 0.5, 0.5], ["H", "24e", 0.301, 0, 0]], "relaxed_in": "r²SCAN", "starting_structure": "a calculated one from the Alexandria database"}, "ground_state": {"method": "r²SCAN", "program": "dft", "energy_above_hull_meV_per_atom": 9}, "notes_on_the_results": {"notes": ["By their coarse meshes of k-points, the list's energies can be several meV off.", "The magnetic order is undecided, since the lowest states are too close to rank with confidence. One of them has a net moment of 2.0 μB per formula unit, and the values are for another. Spins are opposed in 2/3 of the Mn–Mn pairs at 5.90 Å and in none at 8.34 Å. The spins form alternating (100) layers, 4.2 Å apart.", "This is the lowest state found from seven collinear starts. The list's distances and energies, per Mn, are from rougher runs with fewer k-points, on the structure to which parallel spins first relaxed. With the two compared states relaxed and with the full k-points, this state lies 0.2 meV per Mn below parallel spins. The gap depends on the order: in r²SCAN and on the same k-points, another state, with a net moment of 2.0 μB per formula unit, has a gap that is 0.27 eV narrower. In the list, the states at −50, 0 and +1579 are metals.", "Parallel spins gain 238 meV per Mn by a distortion that changes the crystal's symmetry, to which an opposed order led, and the comparison allows for that.", "In its magnetic order, a distortion strains the crystal by up to 0.4% and shifts atoms by up to 0.01 Å, which is averaged out in the structure that is given.", "The list is from before parallel spins gained 238 meV per Mn, so its differences hold much of that gain, and aren't couplings of the spins.", "Without a U, the gap in r²SCAN of a compound with moments on an open d shell can be several times too narrow."]}}